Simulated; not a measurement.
{"formula": "LaNiZn11", "space_group": "C2/m", "property": "Bader charges", "method": {"name": "r²SCAN, with Bader's analysis of the density", "program": "our DFT code", "known_error": "In our tests on over 100 crystals, our DFT code's and VASP's mean charges of an element differed by 0.01 e in the median, and by about 0.3 e at most, in perchlorates, where our DFT code's match a calculation with all the electrons."}, "notes": ["Sites are numbered by element in the order of the structure's list, and are given only where an element's atoms differ by 0.05 e or more.", "A Bader charge is not an oxidation state: in a salt it's usually smaller, and in an alloy it also counts how the atoms share the space.", "Our own script averages the atoms' charges, and gives any maximum of the density on a bond between two like atoms of a non-metal or metalloid to those atoms.", "Electrons between the atoms, as in an electride, count as an atom's unless the density has a maximum there."], "structure": {"cell": {"a": 4.979, "b": 12.622, "c": 6.791, "beta": 111.05}, "sites": [["La", "2a", 0, 0, 0], ["Ni", "2d", 0, 0.5, 0.5], ["Zn", "2c", 0, 0, 0.5], ["Zn", "4e", 0.25, 0.25, 0], ["Zn", "8j", 0.1091, 0.3889, 0.2319], ["Zn", "8j", 0.1942, 0.1743, 0.3613]], "relaxed_in": "r²SCAN", "starting_structure": "a calculated one from the Alexandria database"}, "values": {"mean_charges_e": {"La": 1.37, "Ni": -0.43, "Zn": -0.09}, "charges_of_unlike_sites_e": {"Zn1": -0.05, "Zn2": -0.16, "Zn3": -0.13, "Zn4": -0.02}, "mean_basin_volumes_Å3": {"La": 21.4, "Ni": 13.8, "Zn": 14.9}}, "ground_state": {"method": "r²SCAN", "program": "our DFT code", "energy_above_hull_meV_per_atom": 63, "magnetic_order": "none"}, "run_times": {"this_property": ["Our DFT code, r²SCAN single point with Bader charges (13 atoms, 450 k-points): 26 s on 16 vCPUs (AMD EPYC)."]}}